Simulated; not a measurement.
{"material": "amorphous SiO₂/largely crystalline HfO₂ with an oxide layer of 50% Rb and 50% Sr, at 10.9×10¹⁴ cations/cm²", "family": "thinner and thicker dipole layers between amorphous silica and largely crystalline hafnia", "design": {"dopant": "Rb", "codopant": "Sr", "share": 50, "cations": 12}, "added_cations_1e14_per_cm2": {"Rb": 5.44, "Sr": 5.44}, "method": "Learned potentials made this structure. NEP89 quenched the two films, and PET-MAD relaxed them, and then, with every mass set to 25 u, melted the middle of the stack at 5000 K, held it at 3200 K for 4.5 ps, cooled it to 1400 K in 9 ps and then to 100 K, and relaxed it. r²SCAN at 500 eV (PAW, Γ point, dipole correction) then relaxed it for up to 12 steps, towards 0.12 eV/Å. Atoms tagged 0 stayed where the potentials put them, and those tagged 2 moved as one body. The undoped stacks' and crystalline oxides' values were calculated beforehand in the DFT code, with the same PAW files. A threshold shift is the vacuum step of a blank, which is the same stack with a layer of HfO₂, less this stack's. The blank's layer has as many cations as this one. What HSE06 adds to the blank is taken from a blank with eight. No cell was tested for whether bonds still join the silica to the hafnia.", "check_against_measurements": "At this dose the method failed its check. With La, Al and Y, mean shifts from the blank were 0.37 V off, where predicting no shift gives 0.29, though the three came out in the measured order. From the stack with no layer, which wasn't the check's zero, they were 0.20 V off. The measured values were interpolated or scaled from other doses, and the other elements and quantities are unchecked at this one. No measured shift was compared for Rb. Measured with Sr alone, in other stacks: the most negative of five caps of unknown dose (Kirsch et al., Applied Physics Letters, 2008), whose shifts were 0.25 to 0.6 V in size (Sivasubramani et al., VLSI Symposium 2007).", "limits": "There is no silicon channel, gate metal or fixed charge, and the layer was put at the interface by hand. The potentials have no explicit long-range electrostatics. PET-MAD's energies favour large dipoles more than r²SCAN's do, so it probably exaggerates differences between layers. The slab's free faces can set its gap. The melt's height is fixed by an assumed volume for each oxide, which the added thickness mostly repeats.", "note": "This is one small glass. Its step scatters from glass to glass by 0.6 to 1.2 V, depending on the layer, so only the mean of many is a prediction. A state's shares are as the DFT code divides it among the atoms, and another division would give other shares.", "zero_of_the_shifts": "The blank only adds HfO₂ to HfO₂, which should shift nothing, yet its vacuum step lies 0.41 ± 0.05 V from that of the stack with no layer, for an unknown cause. So the zero of these shifts is unsure by about that much, and those from the blank were mostly more negative than the measured ones.", "threshold_shift_of_all_cells_V": {"mean": -2.36, "standard_error": 0.113, "cells": 120, "mean_from_the_stack_with_no_layer": -1.944}, "r2SCAN": {"vacuum_step_hafnia_less_silica_eV": 0.954, "slab_gap_eV": 2.09, "highest_filled_state_shares": {"Si": 0.0, "O": 0.88, "Hf": 0.0, "Sr": 0.08, "Rb": 0.04}, "lowest_empty_state_shares": {"Si": 0.15, "O": 0.57, "Hf": 0.01, "Sr": 0.07, "Rb": 0.2}, "threshold_shift_V": -2.303, "largest_force_left_eV_per_angstrom": 0.167, "dopants": {"Rb": {"effective_coordination_number": 4.77, "oxygen_bond_angstrom": 2.85, "share_of_its_oxygens_on_Si": 0.64, "share_of_its_oxygens_on_Hf": 0.28}, "Sr": {"effective_coordination_number": 4.9, "oxygen_bond_angstrom": 2.46, "share_of_its_oxygens_on_Si": 0.32, "share_of_its_oxygens_on_Hf": 0.6}}, "Si_O_Si_bridges": 45, "oxygens_on_one_Si": 6, "O_O_bonds": 0}, "structure_from_the_learned_potentials": {"cell_angstrom": [10.5, 10.5, 31.0], "elements": "Si O Si Si Si O O O O Si O O Si O O O O O Si O O Si O O Si Si O Si O Si O O O O Si O O Si O Si O O O Si Si O Si Si Si O Si O O O Si O O O O O O O O Si O O O O O Si O O O Hf Hf Hf Hf Hf Hf O Hf O Hf O O O O O Hf Hf O O O O Hf O O O Hf O O O O O Hf O O O O Hf Hf Hf Hf O O O O O O O O Hf O Hf O O O Hf O O O O Hf O O O O Hf O Hf O O Hf O O Sr Rb Rb O O Sr Rb O Sr O O O O Rb O Sr Rb Rb Sr Sr", "tags": "111101100011101111100011001001100010010001111001001111000110010000110111121221211111212122211222211112121211212212112211112112211122112222221222111111111111111111111", "positions_angstrom": [[9.341, 8.773, 12.003], [9.093, 10.393, 12.0], [4.533, 8.298, 10.668], [2.236, 7.147, 9.676], [8.864, 7.868, 6.526], [9.522, 2.453, 12.304], [1.301, 5.907, 10.12], [5.533, 2.681, 6.864], [7.373, 4.471, 6.224], [2.384, 2.802, 9.079], [0.604, 0.064, 14.357], [9.162, 4.13, 10.489], [4.516, 4.395, 11.89], [10.433, 10.126, 8.755], [6.02, 7.964, 9.931], [8.722, 1.332, 9.937], [8.696, 8.256, 10.556], [3.222, 1.652, 9.868], [7.607, 7.574, 9.54], [9.747, 3.645, 5.575], [7.304, 3.575, 8.668], [9.928, 2.061, 5.955], [5.009, 5.2, 13.14], [0.455, 8.72, 12.317], [4.35, 5.27, 8.984], [6.373, 3.944, 7.374], [3.012, 7.636, 11.051], [0.784, 9.171, 7.742], [3.167, 4.187, 8.864], [1.452, 4.593, 11.051], [0.408, 4.641, 12.29], [6.188, 0.344, 5.845], [8.029, 0.079, 7.69], [1.421, 7.861, 8.428], [9.356, 4.097, 12.101], [2.064, 2.247, 7.616], [4.922, 0.519, 8.198], [5.606, 1.405, 12.157], [10.311, 8.581, 6.605], [8.949, 4.845, 6.356], [3.718, 6.763, 9.063], [2.792, 9.426, 13.424], [1.031, 7.907, 14.815], [8.424, 4.647, 9.185], [4.367, 0.528, 9.654], [1.906, 10.106, 7.059], [2.13, 1.106, 6.483], [8.605, 1.332, 11.553], [5.07, 1.144, 6.697], [5.334, 5.141, 7.715], [4.407, 9.386, 13.521], [3.818, 9.556, 9.915], [5.558, 0.759, 10.69], [7.644, 5.97, 9.676], [7.746, 10.481, 6.085], [3.649, 1.097, 5.899], [9.071, 6.394, 5.851], [5.049, 4.928, 10.426], [4.848, 2.813, 12.146], [9.815, 1.931, 7.584], [0.899, 1.515, 5.484], [4.951, 0.468, 13.304], [9.45, 4.824, 7.913], [9.256, 0.728, 8.523], [8.181, 7.773, 8.011], [7.981, 8.925, 5.645], [2.873, 4.452, 11.798], [7.197, 1.624, 12.351], [8.751, 1.072, 5.367], [1.17, 9.158, 13.851], [5.054, 8.631, 12.173], [1.22, 3.242, 10.125], [5.632, 8.983, 21.265], [7.061, 9.06, 25.203], [6.877, 7.986, 17.153], [8.811, 6.476, 24.104], [5.308, 1.224, 24.102], [3.46, 4.713, 21.465], [5.309, 6.474, 24.106], [7.036, 6.363, 20.068], [7.05, 4.895, 21.51], [8.818, 3.742, 21.898], [8.837, 2.354, 20.454], [8.525, 2.182, 16.985], [1.808, 10.355, 25.573], [5.279, 7.648, 18.188], [0.064, 5.068, 23.625], [1.743, 3.624, 21.566], [0.06, 9.063, 25.204], [1.809, 6.474, 24.109], [0.056, 10.317, 23.62], [1.769, 6.15, 21.908], [2.137, 2.202, 17.189], [3.557, 10.312, 23.618], [0.06, 3.811, 25.206], [7.06, 2.338, 23.814], [1.807, 2.661, 25.63], [5.273, 6.235, 21.991], [8.931, 7.434, 20.254], [8.558, 9.002, 21.501], [8.834, 6.265, 21.989], [8.811, 7.912, 25.631], [10.128, 0.835, 19.882], [5.309, 10.353, 25.575], [7.055, 10.267, 21.588], [0.06, 7.593, 23.814], [10.236, 3.505, 19.723], [7.204, 3.478, 19.849], [8.807, 10.354, 25.579], [3.719, 10.153, 21.39], [8.811, 1.225, 24.104], [3.56, 9.061, 25.202], [10.43, 10.158, 21.41], [1.809, 7.914, 25.633], [10.327, 4.642, 16.058], [7.347, 6.617, 15.811], [7.061, 10.311, 23.618], [3.559, 7.587, 23.817], [5.368, 1.035, 21.949], [0.188, 8.582, 20.298], [3.719, 3.404, 19.843], [5.293, 2.333, 20.118], [0.059, 2.345, 23.811], [7.189, 1.101, 17.84], [8.427, 7.851, 18.316], [7.06, 7.587, 23.815], [8.806, 5.103, 25.576], [5.074, 7.3, 20.195], [8.788, 1.015, 22.043], [7.238, 0.86, 19.847], [5.31, 2.661, 25.628], [3.556, 5.06, 23.622], [0.131, 4.817, 21.467], [5.372, 3.72, 21.684], [7.057, 5.061, 23.62], [3.558, 2.338, 23.815], [5.307, 5.102, 25.578], [3.558, 3.809, 25.206], [8.811, 2.662, 25.632], [1.807, 1.226, 24.1], [3.701, 5.903, 19.836], [5.31, 7.912, 25.629], [7.06, 3.809, 25.204], [1.809, 5.104, 25.585], [5.047, 8.631, 14.746], [1.761, 2.057, 19.518], [6.887, 3.61, 14.944], [3.74, 10.465, 17.03], [8.544, 8.12, 13.202], [1.826, 0.411, 21.77], [1.763, 7.179, 19.398], [8.365, 10.484, 14.668], [5.604, 2.162, 17.948], [8.991, 4.732, 17.963], [3.987, 0.747, 19.805], [6.847, 9.962, 16.8], [3.361, 8.524, 20.382], [8.375, 4.876, 13.039], [1.553, 1.119, 12.034], [10.24, 5.99, 19.767], [9.666, 6.38, 14.721], [3.877, 4.295, 17.407], [2.698, 5.949, 14.435], [0.35, 2.3, 15.912], [6.525, 6.954, 13.531]]}, "structure_after_r2SCAN": {"cell_angstrom": [10.5, 10.5, 31.0], "elements": "Si O Si Si Si O O O O Si O O Si O O O O O Si O O Si O O Si Si O Si O Si O O O O Si O O Si O Si O O O Si Si O Si Si Si O Si O O O Si O O O O O O O O Si O O O O O Si O O O Hf Hf Hf Hf Hf Hf O Hf O Hf O O O O O Hf Hf O O O O Hf O O O Hf O O O O O Hf O O O O Hf Hf Hf Hf O O O O O O O O Hf O Hf O O O Hf O O O O Hf O O O O Hf O Hf O O Hf O O Sr Rb Rb O O Sr Rb O Sr O O O O Rb O Sr Rb Rb Sr Sr", "tags": "111101100011101111100011001001100010010001111001001111000110010000110111121221211111212122211222211112121211212212112211112112211122112222221222111111111111111111111", "positions_angstrom": [[9.39, 8.701, 11.966], [8.922, 10.273, 12.076], [4.574, 8.303, 10.654], [2.247, 7.164, 9.694], [8.864, 7.868, 6.526], [9.633, 2.339, 12.273], [1.302, 5.932, 10.141], [5.533, 2.681, 6.864], [7.373, 4.471, 6.224], [2.384, 2.802, 9.079], [0.607, -0.164, 14.286], [9.135, 4.053, 10.493], [4.504, 4.453, 11.904], [10.433, 10.126, 8.755], [6.028, 7.944, 9.867], [8.734, 1.259, 9.957], [8.701, 8.233, 10.528], [3.189, 1.637, 9.88], [7.612, 7.556, 9.534], [9.747, 3.645, 5.575], [7.304, 3.575, 8.668], [9.928, 2.061, 5.955], [4.97, 5.346, 13.1], [0.522, 8.765, 12.081], [4.35, 5.27, 8.984], [6.373, 3.944, 7.374], [3.056, 7.653, 11.044], [0.784, 9.171, 7.742], [3.167, 4.187, 8.864], [1.452, 4.601, 11.049], [0.394, 4.603, 12.269], [6.188, 0.344, 5.845], [8.029, 0.079, 7.69], [1.421, 7.861, 8.428], [9.377, 3.974, 12.1], [2.064, 2.247, 7.616], [4.922, 0.519, 8.198], [5.657, 1.483, 12.151], [10.311, 8.581, 6.605], [8.949, 4.845, 6.356], [3.718, 6.763, 9.063], [2.863, 9.476, 13.267], [1.224, 7.657, 14.443], [8.433, 4.625, 9.197], [4.37, 0.55, 9.664], [1.906, 10.106, 7.059], [2.13, 1.106, 6.483], [8.643, 1.246, 11.582], [5.07, 1.144, 6.697], [5.334, 5.141, 7.715], [4.471, 9.407, 13.444], [3.871, 9.565, 9.909], [5.564, 0.866, 10.668], [7.667, 5.954, 9.675], [7.746, 10.481, 6.085], [3.649, 1.097, 5.899], [9.071, 6.394, 5.851], [5.052, 4.922, 10.419], [4.873, 2.879, 12.207], [9.815, 1.931, 7.584], [0.899, 1.515, 5.484], [5.014, 0.491, 13.258], [9.45, 4.824, 7.913], [9.256, 0.728, 8.523], [8.181, 7.773, 8.011], [7.981, 8.925, 5.645], [2.87, 4.42, 11.774], [7.247, 1.69, 12.322], [8.751, 1.072, 5.367], [1.256, 9.024, 13.625], [5.155, 8.642, 12.127], [1.21, 3.259, 10.104], [6.015, 8.129, 21.546], [7.451, 8.185, 25.459], [7.4, 7.281, 17.438], [9.201, 5.601, 24.36], [5.698, 0.349, 24.358], [3.864, 3.867, 21.716], [5.699, 5.599, 24.361], [7.448, 5.523, 20.32], [7.435, 4.052, 21.769], [9.2, 2.884, 22.163], [9.22, 1.518, 20.72], [8.842, 1.586, 17.203], [2.198, 9.48, 25.829], [5.785, 6.87, 18.421], [0.454, 4.192, 23.881], [2.148, 2.757, 21.818], [0.45, 8.188, 25.46], [2.199, 5.599, 24.365], [0.446, 9.442, 23.876], [2.182, 5.285, 22.142], [2.4, 1.47, 17.377], [3.948, 9.437, 23.874], [0.45, 2.936, 25.462], [7.451, 1.462, 24.07], [2.197, 1.786, 25.885], [5.671, 5.379, 22.225], [9.348, 6.561, 20.53], [8.918, 8.157, 21.689], [9.224, 5.409, 22.237], [9.201, 7.037, 25.887], [10.488, -0.021, 20.117], [5.699, 9.478, 25.83], [7.432, 9.423, 21.849], [0.451, 6.718, 24.07], [10.62, 2.651, 19.974], [7.595, 2.634, 20.074], [9.198, 9.478, 25.834], [4.105, 9.302, 21.643], [9.201, 0.35, 24.36], [3.95, 8.185, 25.458], [10.803, 9.315, 21.656], [2.199, 7.039, 25.888], [10.393, 4.11, 16.072], [7.576, 6.287, 15.775], [7.452, 9.436, 23.874], [3.949, 6.712, 24.072], [5.744, 0.184, 22.193], [0.574, 7.738, 20.553], [4.099, 2.562, 20.085], [5.659, 1.485, 20.393], [0.449, 1.47, 24.067], [7.606, 0.425, 18.118], [8.945, 6.776, 18.488], [7.45, 6.712, 24.071], [9.196, 4.228, 25.832], [5.496, 6.47, 20.441], [9.171, 0.157, 22.292], [7.599, 0.034, 20.094], [5.7, 1.786, 25.884], [3.946, 4.185, 23.878], [0.535, 3.936, 21.746], [5.768, 2.86, 21.937], [7.447, 4.186, 23.876], [3.949, 1.463, 24.071], [5.698, 4.227, 25.834], [3.948, 2.934, 25.462], [9.201, 1.787, 25.887], [2.197, 0.351, 24.356], [4.146, 5.061, 20.07], [5.7, 7.037, 25.885], [7.45, 2.934, 25.46], [2.199, 4.229, 25.841], [5.077, 8.658, 14.688], [2.127, 1.216, 19.756], [7.485, 3.392, 15.29], [4.112, 9.807, 17.325], [8.773, 7.891, 13.178], [2.206, -0.458, 21.998], [2.173, 6.309, 19.765], [8.293, 10.188, 14.754], [5.943, 1.336, 18.18], [9.436, 3.997, 18.257], [4.355, -0.09, 20.057], [7.413, 9.245, 17.113], [3.79, 7.702, 20.576], [8.395, 4.69, 13.086], [1.957, 1.618, 12.635], [10.669, 5.124, 20.068], [9.944, 5.996, 14.734], [4.206, 3.418, 17.632], [3.371, 6.328, 15.129], [0.582, 1.722, 16.116], [6.689, 6.866, 13.609]]}, "run_times": ["melt and quench of 2 cells with the learned potential PET-MAD, 64 runs (165 atoms): 2,137 to 5,387 s each on 4 vCPUs (AMD EPYC, Intel Xeon).", "r²SCAN relaxation, 121 runs (165 atoms): 129 to 1,321 s each on 16 vCPUs (AMD EPYC, Intel Xeon).", "HSE06 single point, 4 runs (165 atoms): 450 to 978 s each on 16 vCPUs (AMD EPYC, Intel Xeon)."]}